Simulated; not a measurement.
{"formula": "Sc3MgN", "space_group": "Cm", "property": "a calculation that gave no result", "of": {"calculation": "a calculation of field gradients", "settings": {"element": "Sc", "spin_orbit": false}}, "method": {"name": "a calculation of field gradients, for the crystal as relaxed in r²SCAN", "program": "dft"}, "caution": "The crystal's structure or ground state is in some doubt; see the notes after the results.", "structure": {"cell": {"a": 21.278, "b": 3.22, "c": 5.574, "beta": 94.37}, "sites": [["Sc", "2a", 0, 0, 0], ["Sc", "2a", 0.1145, 0, 0.6966], ["Sc", "2a", 0.2475, 0, 0.403], ["Sc", "2a", 0.3687, 0, 0.0987], ["Sc", "2a", 0.4984, 0, 0.4958], ["Sc", "2a", 0.6146, 0, 0.2009], ["Mg", "2a", 0.7428, 0, 0.9084], ["Mg", "2a", 0.8722, 0, 0.6037], ["N", "2a", 0.0579, 0, 0.3502], ["N", "2a", 0.5595, 0, 0.8482]], "relaxed_in": "r²SCAN", "starting_structure": "a calculated one from the Alexandria database"}, "ground_state": {"method": "r²SCAN", "program": "dft", "energy_above_hull_meV_per_atom": 62, "magnetic_order": "ferrimagnetic", "kind_of_order_is_decided_in_this_method": false}, "notes_on_the_results": {"notes": ["The electrons settled in another state when they were calculated again.", "The remaining notes are on the crystal's structure and ground state.", "The crystal lies 62 meV per atom above another structure of this formula, one from Alexandria in space group Pm-3m.", "The magnetic order is undecided, since the lowest states are too close to rank with confidence. DFT often gives a metal weak moments that the real one lacks, so this one's may not be real."]}, "run_times": {"this_calculation": ["r²SCAN single point with electric field gradients, with its SCF unconverged (20 atoms, 500 k-points, spin-polarised): 31 min on 16 vCPUs (AMD EPYC).", "r²SCAN single point with electric field gradients (20 atoms, 256 k-points, spin-polarised): 22 min on 32 vCPUs (AMD EPYC).", "r²SCAN single point with electric field gradients (20 atoms, 256 k-points, spin-polarised): 17 min on 16 vCPUs (AMD EPYC).", "Together these used 25 vCPU-hours."]}}